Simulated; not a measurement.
{"formula": "CoIrSi", "space_group": "Pnma", "property": "orbital make-up of the electronic states", "method": {"name": "r²SCAN, with Löwdin's projections of the states", "program": "our DFT code", "known_error": "In our tests on 61 crystals, our DFT code and VASP agreed within 0.05 eV on a centre and 1 point on a share nine times in ten, but another choice of orbitals often changes a share by 10 to 60% of itself, and typically moves a centre by 0.1 eV, or by 0.3 for an early metal's d and 0.7 for a metal's p."}, "notes": ["Our DFT code projects the states on free atoms' orbitals, made orthogonal by Löwdin's method, and our own script averages over energy, so counts and shares are approximate.", "A shell's centre is the mean energy of the middle 80% of its filled states, over all its element's atoms, and its marks are the means around their 10% and 90% points. Its count includes its share of the bonds, so a formally empty shell has one too.", "Energies are from the Fermi level, and states are counted down to −12 eV, or −17 for Si 3p. A shell may have gaps between its marks, so its centre is a mean and needn't be a level. Weight in a distant band can pull a mark far out, and the centre too.", "Densities of states are of both spins, and are converged to about 5%, except beside narrow peaks and in dips. Those at the Fermi level are averaged over about 0.1 eV, so beside a steep edge they take in its tail.", "The rest of the states lies in shells that aren't named, such as most elements' outer s, or in no orbital, as between the atoms. Most metals' empty p shells aren't projected on, so their neighbours' counts and shares take in part of that weight.", "These states are calculated without spin–orbit coupling, which would split Ir 5d.", "The remaining notes are on the crystal's structure and ground state.", "r²SCAN puts the magnetic metals Cr, Fe and Co too low in energy beside many of their compounds, so one that has been made can seem unstable, most of all where that element is among its competing phases.", "r²SCAN can give a metal moments that are too large, or that the real one lacks, and can choose the wrong order."], "values": {"filled_shells": {"Co 3d": {"electrons_per_atom": 7.8, "centre_eV": -2.16, "lower_mark_eV": -4.7, "upper_mark_eV": -0.6}, "Ir 5d": {"electrons_per_atom": 8.1, "centre_eV": -3.71, "lower_mark_eV": -6.7, "upper_mark_eV": -1.1}, "Si 3p": {"electrons_per_atom": 2.9, "centre_eV": -5.23, "lower_mark_eV": -8.3, "upper_mark_eV": -1.6}}, "states_at_the_fermi_level_per_eV_per_atom": 0.47, "mean_states_per_eV_per_atom_in_ranges_from_the_fermi_level": {"−1.5 to 0 eV": 1.04, "−0.3 to 0 eV": 0.62, "0 to 0.3 eV": 0.36, "0 to 1.5 eV": 0.45}, "shares_at_the_fermi_level_percent": {"Co 3d": 50, "Ir 5d": 27, "Si 3p": 11, "the rest": 11}, "states_at_the_fermi_level_per_eV_per_atom_of_its_element": {"Co 3d": 0.71, "Ir 5d": 0.38, "Si 3p": 0.16}}, "structure": {"cell": {"a": 5.058, "b": 3.897, "c": 7.431}, "sites": [["Co", "4c", 0.0308, 0.25, 0.2202], ["Ir", "4c", 0.1833, 0.25, 0.5614], ["Si", "4c", 0.1886, 0.25, 0.8916]], "relaxed_in": "r²SCAN", "starting_structure": "a calculated one from the Alexandria database"}, "ground_state": {"method": "r²SCAN", "program": "our DFT code", "energy_above_hull_meV_per_atom": 33, "magnetic_order": "ferromagnetic"}, "notes_on_the_results": {"notes": ["Within 1.5 eV of the Fermi level the density of states, per eV and atom and averaged over about 0.1 eV, is highest (1.41) at −1.30 eV. Within 1.5 eV of the Fermi level it is lowest (0.31) at +0.30 eV."]}, "run_times": {"this_property": ["Our DFT code, r²SCAN single point with density of states (12 atoms, 315 k-points, 1,989-point k-mesh for the density of states, spin-polarised): 93 s on 16 vCPUs (Intel Xeon)."]}}